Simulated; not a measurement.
{"formula": "Ni4Rh3Ir4", "space_group": "Immm", "property": "plasma frequency and Fermi velocity", "method": {"name": "r²SCAN", "program": "The DFT code and BoltzTraP2 26.3.1", "known_error": "In our tests on 28 metals, its plasma frequencies missed the measured ones by 13% in the median and were mostly too high, most of all in the magnets Fe and FeSn, at 1.7 and 2.6 times the measured."}, "notes": ["BoltzTraP2 interpolated the bands from 2520 irreducible k-points. The sums over the Fermi surface are at 300 K, without spin–orbit coupling. The plasma frequency is Drude's, unscreened. All electrons are taken to have one mean free path λ, which isn't calculated. Correlations that make electrons heavier are left out.", "These are the figures of the magnetic order that is given, and can change much with that order."], "caution": "The crystal's structure or ground state is in some doubt; see the notes after the results.", "structure": {"cell": {"a": 2.682, "b": 3.655, "c": 28.789}, "sites": [["Ni", "4i", 0, 0, 0.1824], ["Ni", "4i", 0, 0, 0.4546], ["Rh", "2a", 0, 0, 0], ["Rh", "4i", 0, 0, 0.3637], ["Ir", "4i", 0, 0, 0.0894], ["Ir", "4i", 0, 0, 0.2734]], "relaxed_in": "r²SCAN", "starting_structure": "a calculated one from the Alexandria database"}, "values": {"plasma_frequency_eV": 4.26, "rms_fermi_velocity_1e5_m_per_s": 2.88, "resistivity_times_mean_free_path_1e-16_ohm_m2": 8.86, "lowest_plasma_frequency_eV": 2.67, "highest_plasma_frequency_eV": 5.43, "resistivity_times_mean_free_path_along_best_axis_1e-16_ohm_m2": 5.93, "resistivity_times_mean_free_path_along_worst_axis_1e-16_ohm_m2": 21.6}, "ground_state": {"method": "r²SCAN", "program": "dft", "energy_above_hull_meV_per_atom": 35, "magnetic_order": "antiferromagnetic", "kind_of_order_is_decided_in_this_method": false}, "notes_on_the_results": {"notes": ["The plasma frequency is 5.43 eV along a, 4.23 along b and 2.67 along c, with a root mean square of 4.26. On their own k-mesh, these sums have 1.08 states per eV and atom at the Fermi level.", "The resistivity times λ is 5.93 × 10⁻¹⁶ Ω m² along a, 8.08 along b and 21.6 along c, with a harmonic mean of 8.86.", "The remaining notes are on the crystal's structure and ground state.", "The magnetic order is undecided, since the lowest states are too close to rank with confidence. DFT often gives a metal weak moments that the real one lacks, so this one's may not be real."]}, "run_times": {"this_property": ["r²SCAN single point with band energies, 30 runs (22 atoms, 324 k-points, spin-polarised): from 63 s to 3.0 min (both of those: bands at 194 k-points) on 16 vCPUs, summing to 55 min.", "BoltzTraP2, band interpolation and Boltzmann transport, 5 runs (22 atoms): from 14 s (74 bands, 77 irreducible k-points) to 1.7 min (74 bands, 2,520 irreducible k-points) on 4 vCPUs (AMD EPYC), summing to 3.0 min.", "Together these used 15 vCPU-hours."]}}